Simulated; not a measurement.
{"formula": "Rb3NaCe3S8", "space_group": "R-3m", "property": "orbital make-up of the electronic states", "method": {"name": "r²SCAN+rVV10, with Löwdin's projections of the states", "program": "our DFT code", "known_error": "In our tests on 61 crystals, our DFT code and VASP agreed within 0.05 eV on a centre and 1 point on a share nine times in ten, but another choice of orbitals often changes a share by 10 to 60% of itself, and typically moves a centre by 0.1 eV, or by 0.3 for an early metal's d and 0.7 for a metal's p."}, "notes": ["Our DFT code projects the states on free atoms' orbitals, made orthogonal by Löwdin's method, and our own script averages over energy, so counts and shares are approximate.", "A shell's centre is the mean energy of the middle 80% of its filled states, over all its element's atoms, and its marks are the means around their 10% and 90% points. Its count includes its share of the bonds, so a formally empty shell has one too.", "Energies are from the valence-band top, and states are counted down to −12 eV, or −17 for Rb 4p, Ce 5d and S 3p. A shell may have gaps between its marks, so its centre is a mean and needn't be a level. Weight in a distant band can pull a mark far out, and the centre too.", "The shares of the highest filled and the lowest empty state are means over any states that are degenerate with them. Those within 0.3 eV can differ, since a flatter band nearby can outweigh that state.", "The rest of the states lies in shells that aren't named, such as most elements' outer s, or in no orbital, as between the atoms. Most metals' empty p shells aren't projected on, so their neighbours' counts and shares take in part of that weight.", "The d shell of Ce is wide enough to take in part of the neighbours' states, so its weight in the filled states can be too high.", "These states are calculated without spin–orbit coupling, which would split Ce 4f and Rb 4p.", "The remaining notes are on the crystal's structure and ground state.", "r²SCAN leaves the 4f electron of trivalent Ce at the Fermi level, which can make an insulator a metal. A partly filled 4f shell has several states in r²SCAN, and a calculation can end in one that is up to 0.1 eV per atom above the lowest.", "The gap in r²SCAN+rVV10 is typically 20 to 30% too narrow, by our tests."], "caution": "The crystal's structure or ground state is in some doubt; see the notes after the results.", "structure": {"cell": {"a": 8.208, "c": 22.666}, "sites": [["Rb", "9d", 0.5, 0, 0.5], ["Na", "3a", 0, 0, 0], ["Ce", "9e", 0.5, 0, 0], ["S", "6c", 0, 0, 0.2676], ["S", "18h", 0.1562, 0.8438, 0.6036]], "relaxed_in": "r²SCAN+rVV10", "starting_structure": "a calculated one from the Alexandria database"}, "values": {"filled_shells": {"Rb 4p": {"electrons_per_atom": 6.0, "centre_eV": -10.26, "lower_mark_eV": -10.9, "upper_mark_eV": -10.0}, "Ce 5d": {"electrons_per_atom": 2.1, "centre_eV": null, "lower_mark_eV": null, "upper_mark_eV": -1.1}, "Ce 4f": {"electrons_per_atom": 1.0, "centre_eV": -0.76, "lower_mark_eV": -1.6, "upper_mark_eV": -0.3}, "S 3p": {"electrons_per_atom": 4.7, "centre_eV": -1.34, "lower_mark_eV": -2.4, "upper_mark_eV": -0.3}}, "shares_within_0.3_eV_of_the_valence_band_top_percent": {"S 3p": 88, "Ce 4f": 8, "Ce 5d": 3, "the rest": 1}, "shares_within_0.3_eV_of_the_conduction_band_bottom_percent": {"Ce 4f": 97, "S 3p": 1, "Ce 5d": 1, "the rest": 1}, "shares_of_the_highest_filled_state_percent": {"S 3p": 88, "Ce 4f": 12, "the rest": 1}, "shares_of_the_lowest_empty_state_percent": {"Ce 4f": 100}}, "ground_state": {"method": "r²SCAN+rVV10", "program": "our DFT code", "energy_above_hull_meV_per_atom": 68, "magnetic_order": "none"}, "notes_on_the_results": {"notes": ["Part of Ce 5d lies far down, among the s bands, which pull its lower mark down to −11.1 eV, and can pull its centre too, which comes out at −3.03 eV, so neither is given as a value.", "The highest energy at which Rb 4p holds most of the states is −9.77 eV, and the next band begins 6.75 eV above that.", "The remaining notes are on the crystal's structure and ground state.", "Its Ce comes out tetravalent, with no moment, which is doubtful in a compound without N, O, F or Cl: in our tests Ce was trivalent in all 30 such compounds that had a gap and a measured structure, though most of their formulas ask for that. So the real crystal, if it exists, may have moments on Ce, and then a narrower gap or none, whatever the method's usual error."]}, "run_times": {"this_property": ["Our DFT code, r²SCAN+rVV10 single point with density of states (15 atoms, 4×4×4 k-mesh, 8×8×8 k-mesh for the density of states): 55 s on 16 vCPUs (Intel Xeon)."]}}